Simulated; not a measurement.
{"material": "amorphous SiO₂/largely crystalline HfO₂ with an oxide layer of 50% B and 50% Ca", "family": "dipole layers between amorphous silica and largely crystalline hafnia", "design": {"dopant": "Ca", "codopant": "B", "share": 50}, "added_cations_1e14_per_cm2": {"B": 3.63, "Ca": 3.63}, "method": "Learned potentials made this structure. NEP89 quenched the two films, and PET-MAD relaxed them, and then, with every mass set to 25 u, melted the middle of the stack at 5000 K, held it at 3200 K for 4.5 ps, cooled it to 1400 K in 9 ps and then to 100 K, and relaxed it. r²SCAN at 500 eV (PAW, Γ point, dipole correction) then relaxed it for up to 12 steps, towards 0.12 eV/Å. Atoms tagged 0 stayed where the potentials put them, and those tagged 2 moved as one body. The undoped stacks' and crystalline oxides' values were calculated beforehand in the DFT code, with the same PAW files. A threshold shift is the vacuum step of a blank, which is the same stack with a layer of HfO₂, less this stack's.", "check_against_measurements": "This method missed its check: for six elements, differences between mean shifts were 0.32 V off, where 0.25 was allowed and predicting no change gives 0.44. That supports a large change's direction, and not its size. The other quantities are unchecked. No measured shift was compared for B. No measured shift was compared for Ca.", "limits": "There is no silicon channel, gate metal or fixed charge, and the layer was put at the interface by hand. The potentials have no explicit long-range electrostatics. PET-MAD's energies favour large dipoles more than r²SCAN's do, so it probably exaggerates differences between layers. The slab's free faces can set its gap. The melt's height is fixed by an assumed volume for each oxide, which the added thickness mostly repeats.", "note": "This is one small glass. Its step scatters from glass to glass by 0.6 to 1.2 V, depending on the layer, so only the mean of many is a prediction. A state's shares are as the DFT code divides it among the atoms, and another division would give other shares.", "zero_of_the_shifts": "The blank only adds HfO₂ to HfO₂, which should shift nothing, yet its vacuum step lies 0.26 ± 0.05 V from that of the stack with no layer, for an unknown cause. So the zero of these shifts is unsure by about that much, and those from the blank were mostly more negative than the measured ones.", "threshold_shift_of_all_cells_V": {"mean": -0.657, "standard_error": 0.076, "cells": 128, "mean_from_the_stack_with_no_layer": -0.392}, "r2SCAN": {"vacuum_step_hafnia_less_silica_eV": -0.528, "slab_gap_eV": 3.38, "highest_filled_state_shares": {"O": 0.93, "Si": 0.0, "Hf": 0.02, "B": 0.03, "Ca": 0.02}, "lowest_empty_state_shares": {"O": 0.4, "Si": 0.0, "Hf": 0.6, "B": 0.0, "Ca": 0.0}, "threshold_shift_V": -1.296, "largest_force_left_eV_per_angstrom": 15.908, "dopants": {"B": {"effective_coordination_number": 2.72, "oxygen_bond_angstrom": 1.343, "share_of_its_oxygens_on_Si": 0.36, "share_of_its_oxygens_on_Hf": 0.36}, "Ca": {"effective_coordination_number": 4.69, "oxygen_bond_angstrom": 2.341, "share_of_its_oxygens_on_Si": 0.44, "share_of_its_oxygens_on_Hf": 0.38}}, "Si_O_Si_bridges": 44, "oxygens_on_one_Si": 8, "O_O_bonds": 0}, "structure_from_the_learned_potentials": {"cell_angstrom": [10.5, 10.5, 29.0], "elements": "O Si O O O O O O Si Si O O O Si O O O Si O O Si O O O Si Si O Si Si Si Si O O O O O O Si Si O Si O Si O O O O O Si Si O O O Si O O O Si O O Si O Si O O Si Si O O O O O Hf O O O Hf O O O O O O O O O Hf O Hf O O O O O O O Hf O O O O O Hf O Hf O O O Hf O Hf Hf Hf O O O Hf O Hf Hf O O O Hf Hf O Hf O Hf O O Hf O O O Hf O Hf Hf Hf O Hf O O B Ca B B O Ca O Ca O O O O O O B O Ca O", "tags": "110000110001111101010001101100011000100010010101110001001001010101101000212111222211222212122122111221111212222212121111211221222122111112122111111111111111111111", "positions_angstrom": [[9.717, 4.16, 12.368], [0.724, 1.247, 9.518], [7.84, 9.416, 5.903], [8.157, 5.403, 7.693], [1.144, 0.239, 6.15], [3.814, 4.537, 5.891], [8.598, 6.574, 11.96], [6.601, 0.832, 10.003], [5.002, 1.686, 6.426], [2.759, 5.348, 6.853], [5.724, 2.92, 5.68], [4.289, 4.383, 12.237], [4.161, 10.325, 9.912], [4.538, 1.601, 15.139], [7.069, 4.491, 11.797], [4.135, 2.339, 13.723], [7.448, 3.324, 9.201], [8.613, 5.017, 11.581], [1.737, 1.59, 8.272], [3.601, 2.363, 16.163], [8.158, 5.497, 6.065], [0.932, 2.723, 5.952], [3.029, 6.828, 6.272], [9.155, 5.028, 10.056], [9.056, 8.116, 11.878], [9.995, 9.21, 8.956], [9.777, 8.621, 10.479], [0.286, 2.929, 12.207], [6.322, 9.556, 6.469], [4.019, 7.942, 6.888], [8.679, 4.283, 8.743], [5.319, 5.711, 10.241], [9.903, 8.461, 13.174], [1.177, 5.092, 6.752], [6.14, 9.698, 8.087], [0.122, 8.522, 5.907], [10.342, 1.75, 13.161], [4.744, 5.787, 8.75], [5.435, 4.437, 6.134], [9.903, 0.354, 9.005], [5.565, 4.412, 11.19], [5.652, 0.36, 5.809], [0.051, 3.935, 6.53], [3.316, 1.879, 11.351], [9.838, 3.474, 7.925], [5.294, 3.089, 10.327], [8.956, 8.503, 7.943], [1.592, 0.189, 10.472], [3.136, 0.311, 11.051], [6.235, 2.262, 9.314], [4.578, 7.365, 8.324], [5.369, 8.294, 6.056], [9.338, 4.465, 5.576], [2.893, 9.844, 14.128], [8.583, 6.984, 5.665], [2.973, 9.179, 6.797], [0.317, 2.417, 10.586], [1.333, 9.26, 6.754], [5.412, 1.902, 7.971], [1.802, 3.509, 12.611], [9.041, 8.372, 6.321], [1.474, 10.456, 14.468], [1.845, 1.586, 6.653], [5.977, 8.723, 10.625], [5.596, 4.886, 7.697], [3.35, 3.006, 12.518], [5.746, 9.974, 9.638], [3.397, 1.702, 6.243], [3.05, 9.95, 12.438], [3.217, 5.222, 8.436], [0.969, 8.95, 8.311], [6.674, 5.241, 5.436], [6.537, 7.778, 23.138], [1.743, 0.845, 17.764], [10.494, 6.039, 23.511], [1.45, 2.532, 19.628], [8.118, 9.579, 18.277], [9.435, 2.517, 19.821], [2.435, 9.536, 23.559], [5.24, 9.527, 23.508], [2.754, 4.28, 21.735], [0.034, 4.291, 21.548], [4.142, 9.519, 19.928], [6.711, 2.587, 19.659], [2.436, 6.03, 23.552], [8.01, 0.781, 21.747], [6.536, 0.779, 23.135], [7.682, 9.532, 23.564], [0.384, 4.287, 19.336], [0.041, 0.782, 21.551], [4.33, 4.312, 17.904], [10.486, 2.543, 23.502], [2.76, 0.78, 21.743], [2.067, 8.589, 16.618], [5.291, 7.772, 21.55], [8.012, 7.785, 21.754], [2.986, 9.626, 18.153], [1.435, 6.261, 19.178], [7.688, 8.969, 12.179], [5.283, 4.277, 21.542], [2.43, 2.535, 23.553], [4.291, 0.661, 17.979], [5.611, 0.81, 19.469], [9.374, 9.546, 19.916], [3.014, 2.515, 18.098], [0.042, 7.796, 21.559], [9.504, 4.34, 17.922], [8.007, 4.286, 21.741], [3.874, 6.03, 22.025], [7.677, 2.532, 23.553], [9.124, 6.035, 22.038], [1.286, 4.284, 23.131], [3.085, 5.872, 17.998], [5.289, 0.774, 21.547], [1.419, 9.419, 19.428], [5.239, 6.023, 23.503], [5.525, 7.81, 19.424], [6.688, 9.529, 19.739], [0.166, 7.8, 19.47], [8.155, 6.086, 18.166], [5.235, 2.53, 23.5], [9.574, 0.689, 17.875], [4.074, 7.795, 18.013], [1.292, 7.785, 23.141], [1.287, 0.784, 23.136], [4.156, 5.998, 19.867], [3.876, 9.531, 22.03], [7.682, 6.028, 23.562], [9.12, 2.536, 22.028], [6.713, 6.096, 19.634], [10.492, 9.543, 23.522], [3.87, 2.531, 22.024], [4.176, 2.525, 19.844], [8.012, 6.231, 15.879], [6.956, 7.882, 17.837], [8.162, 2.624, 18.142], [7.027, 4.354, 17.858], [6.532, 4.28, 23.13], [0.366, 0.817, 19.387], [9.128, 9.536, 22.042], [2.761, 7.783, 21.746], [5.624, 4.318, 19.432], [1.816, 4.202, 17.82], [9.413, 6.075, 19.879], [2.616, 7.741, 15.733], [0.457, 10.263, 12.532], [6.386, 8.473, 11.928], [7.45, 1.208, 15.672], [4.138, 0.014, 14.886], [7.869, 8.463, 14.57], [2.967, 8.215, 14.425], [10.37, 1.06, 15.717], [5.767, 7.834, 12.912], [9.476, 7.855, 17.879], [5.968, 5.25, 14.805], [2.962, 6.438, 15.947], [7.048, 0.798, 17.988], [6.142, 1.549, 15.321], [6.998, 5.624, 15.399], [7.994, 10.425, 15.519], [4.297, 6.366, 13.87], [8.298, 2.224, 16.072]]}, "structure_after_r2SCAN": {"cell_angstrom": [10.5, 10.5, 29.0], "elements": "O Si O O O O O O Si Si O O O Si O O O Si O O Si O O O Si Si O Si Si Si Si O O O O O O Si Si O Si O Si O O O O O Si Si O O O Si O O O Si O O Si O Si O O Si Si O O O O O Hf O O O Hf O O O O O O O O O Hf O Hf O O O O O O O Hf O O O O O Hf O Hf O O O Hf O Hf Hf Hf O O O Hf O Hf Hf O O O Hf Hf O Hf O Hf O O Hf O O O Hf O Hf Hf Hf O Hf O O B Ca B B O Ca O Ca O O O O O O B O Ca O", "tags": "110000110001111101010001101100011000100010010101110001001001010101101000212111222211222212122122111221111212222212121111211221222122111112122111111111111111111111", "positions_angstrom": [[9.746, 4.246, 12.337], [0.713, 1.266, 9.506], [7.84, 9.416, 5.903], [8.157, 5.403, 7.693], [1.144, 0.239, 6.15], [3.814, 4.537, 5.891], [8.573, 6.634, 11.918], [6.66, 0.832, 9.978], [5.002, 1.686, 6.426], [2.759, 5.348, 6.853], [5.724, 2.92, 5.68], [4.25, 4.424, 12.178], [4.169, 10.467, 9.716], [4.707, 1.829, 14.864], [7.065, 4.54, 11.822], [4.202, 2.1, 13.295], [7.448, 3.324, 9.201], [8.602, 5.075, 11.588], [1.737, 1.59, 8.272], [3.905, 2.965, 15.611], [8.158, 5.497, 6.065], [0.932, 2.723, 5.952], [3.029, 6.828, 6.272], [9.119, 5.05, 10.046], [9.045, 8.163, 11.889], [9.995, 9.21, 8.956], [9.808, 8.64, 10.476], [0.25, 2.977, 12.123], [6.322, 9.556, 6.469], [4.019, 7.942, 6.888], [8.679, 4.283, 8.743], [5.346, 5.706, 10.223], [9.888, 8.522, 13.177], [1.177, 5.092, 6.752], [6.14, 9.698, 8.087], [0.122, 8.522, 5.907], [10.214, 1.777, 12.98], [4.744, 5.787, 8.75], [5.435, 4.437, 6.134], [9.903, 0.354, 9.005], [5.58, 4.418, 11.196], [5.652, 0.36, 5.809], [0.051, 3.935, 6.53], [3.165, 2.09, 11.009], [9.838, 3.474, 7.925], [5.35, 3.073, 10.356], [8.956, 8.503, 7.943], [1.594, 0.195, 10.427], [3.176, 0.477, 10.875], [6.252, 2.253, 9.314], [4.578, 7.365, 8.324], [5.369, 8.294, 6.056], [9.338, 4.465, 5.576], [3.062, 10.14, 13.905], [8.583, 6.984, 5.665], [2.973, 9.179, 6.797], [0.296, 2.484, 10.498], [1.333, 9.26, 6.754], [5.412, 1.902, 7.971], [1.762, 3.485, 12.6], [9.041, 8.372, 6.321], [1.646, 10.787, 14.123], [1.845, 1.586, 6.653], [5.892, 8.816, 10.658], [5.596, 4.886, 7.697], [3.302, 3.022, 12.333], [5.741, 10.02, 9.621], [3.397, 1.702, 6.243], [3.413, 10.195, 12.282], [3.217, 5.222, 8.436], [0.969, 8.95, 8.311], [6.674, 5.241, 5.436], [6.923, 8.387, 22.541], [2.025, 1.41, 17.138], [10.879, 6.649, 22.914], [1.793, 3.084, 19.095], [8.426, 10.161, 17.682], [9.777, 3.134, 19.251], [2.821, 10.145, 22.961], [5.626, 10.136, 22.91], [3.139, 4.889, 21.137], [0.42, 4.9, 20.951], [4.497, 10.124, 19.263], [7.065, 3.258, 18.963], [2.821, 6.639, 22.955], [8.395, 1.39, 21.15], [6.921, 1.388, 22.537], [8.067, 10.141, 22.967], [0.649, 4.836, 18.808], [0.426, 1.392, 20.954], [4.54, 4.89, 17.404], [10.871, 3.152, 22.905], [3.145, 1.39, 21.146], [2.121, 8.831, 16.344], [5.676, 8.382, 20.952], [8.398, 8.394, 21.156], [3.319, 10.194, 17.483], [1.752, 6.8, 18.791], [7.715, 9.083, 12.064], [5.669, 4.886, 20.944], [2.815, 3.144, 22.956], [4.598, 1.316, 17.387], [5.924, 1.404, 18.86], [9.779, 10.146, 19.307], [3.293, 3.125, 17.561], [0.428, 8.406, 20.961], [9.712, 4.907, 17.397], [8.392, 4.896, 21.144], [4.259, 6.639, 21.428], [8.062, 3.141, 22.956], [9.51, 6.644, 21.44], [1.672, 4.893, 22.534], [3.306, 6.454, 17.565], [5.674, 1.383, 20.949], [1.804, 10.008, 18.825], [5.624, 6.632, 22.906], [5.855, 8.406, 18.794], [7.028, 10.128, 19.138], [0.531, 8.414, 18.883], [8.538, 6.728, 17.568], [5.62, 3.14, 22.903], [9.832, 1.382, 17.381], [4.409, 8.354, 17.37], [1.677, 8.394, 22.544], [1.672, 1.393, 22.539], [4.532, 6.637, 19.293], [4.261, 10.14, 21.433], [8.067, 6.638, 22.965], [9.505, 3.145, 21.431], [7.049, 6.629, 18.943], [10.877, 10.152, 22.925], [4.256, 3.14, 21.426], [4.542, 3.114, 19.269], [8.12, 6.416, 15.552], [7.252, 8.503, 17.179], [8.502, 3.188, 17.522], [7.172, 4.94, 16.916], [6.917, 4.889, 22.532], [0.714, 1.374, 18.828], [9.514, 10.145, 21.445], [3.146, 8.392, 21.149], [5.91, 4.921, 18.829], [2.043, 4.781, 17.311], [9.777, 6.676, 19.3], [2.645, 8.05, 15.364], [0.403, 10.278, 12.418], [6.407, 8.59, 11.93], [7.63, 1.567, 15.341], [4.114, 0.248, 14.996], [7.756, 8.61, 14.621], [3.069, 8.521, 14.117], [10.584, 1.546, 15.248], [5.836, 7.977, 12.949], [9.77, 8.421, 17.311], [6.074, 5.326, 14.943], [2.957, 6.734, 15.543], [7.302, 1.378, 17.346], [6.307, 1.71, 14.887], [7.056, 5.4, 15.843], [8.305, 10.838, 15.201], [4.524, 6.386, 13.921], [8.434, 2.668, 15.531]]}, "run_times": ["melt and quench of 2 cells with the learned potential PET-MAD, 64 runs (162 atoms): 2,116 to 6,489 s each on 4 vCPUs (AMD EPYC, Intel Xeon).", "r²SCAN relaxation, 128 runs (162 atoms): 113 to 1,052 s each on 16 vCPUs (AMD EPYC, Intel Xeon).", "HSE06 single point, 4 runs (162 atoms): 430 to 796 s each on 16 vCPUs (AMD EPYC, Intel Xeon)."]}